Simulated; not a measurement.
{"formula": "V4InC3", "space_group": "P6_3/mmc", "property": "relaxed structure and formation energy", "method": {"name": "r²SCAN", "program": "dft", "known_error": "On alloys and other crystals with few anions or none in our tests, it missed measured formation enthalpies by 0.05 eV per atom and volumes by 1.5% on average. Its competing phases and elements may have used any of our builds. Put on one zero, their energies agreed within 0.13 meV per atom in nine of ten, but about one magnetic run in fifty ended in another state."}, "notes": ["A learned potential took the relaxation's first steps, and DFT finished it. No distortion of lower symmetry was looked for, except any that an order of spins or orbitals brings, so the crystal may be unstable against one.", "The hull is built from a list of measured and predicted phases of these elements, in the same method. Most of those were relaxed by a learned potential and then loosely by DFT, which in a few left the potential's cell as it was.", "In our tests the cohesive energies of 22 transition metals missed by 0.4 eV per atom on average, and a compound carries its elements' errors in proportion.", "The states at the Fermi level are averaged over about 0.1 eV.", "A label such as V1 counts that element's sites, in the structure's order.", "Our list of phases has no other structure of this formula, so none was compared."], "structure": {"cell": {"a": 2.951, "c": 23.315}, "sites": [["V", "4e", 0, 0, 0.1486], ["V", "4f", "1/3", "2/3", 0.0524], ["In", "2c", "1/3", "2/3", 0.25], ["C", "2a", 0, 0, 0], ["C", "4f", "1/3", "2/3", 0.6045]], "relaxed_in": "r²SCAN", "before_relaxation": {"source": "a guess, made by putting other elements into a known structure and scaling its cell", "space_group": "P6_3/mmc", "cell": {"a": 2.974, "c": 23.211}, "sites": [["V", "4e", 0, 0, 0.1544], ["V", "4f", "1/3", "2/3", 0.0544], ["In", "2c", "1/3", "2/3", 0.25], ["C", "2a", 0, 0, 0], ["C", "4f", "1/3", "2/3", 0.6076]]}}, "values": {"formation_energy_eV_per_atom": -0.529, "energy_above_hull_meV_per_atom": 35, "cohesive_energy_eV_per_atom": 6.02, "band_gap_eV": 0.0, "states_at_fermi_level_per_eV_per_atom": 0.39, "unenhanced_sommerfeld_coefficient_mJ_per_K2_per_mol_of_atoms": 0.92, "density_g_per_cm3": 6.7, "volume_Å3_per_atom": 10.99, "magnetic_order": "none", "dimensions_of_bonding": 3, "is_polar": false, "nearest_neighbours_Å": {"V–C": 1.99, "V–In": 2.91}, "neighbours": {"V1": "3 C at 1.99 Å, 9 V (3 at 2.82 and 6 at 2.95 Å) and 3 In at 2.91 Å", "V2": "6 C (3 at 2.09 and 3 at 2.10 Å) and 12 V (3 at 2.82, 6 at 2.95 and 3 at 2.98 Å) [VC₆ octahedron]", "In": "6 V at 2.91 Å and 6 In at 2.95 Å [anticuboctahedron]", "C1": "6 V at 2.10 Å", "C2": "6 V (3 at 1.99 and 3 at 2.09 Å)"}, "lowest_mixture_of_other_formulas": [{"formula": "V6C5", "space_group": "P3_112", "share_of_atoms": 0.825, "formation_energy_eV_per_atom": -0.662, "structure_is_from": "the Materials Project"}, {"formula": "V2In5", "space_group": "P4/mbm", "share_of_atoms": 0.175, "formation_energy_eV_per_atom": -0.106, "structure_is_by_analogy": true}], "energy_above_that_mixture_meV_per_atom": 35}, "notes_on_the_results": {"notes": ["Through its 3 C, V1 shares edges with 3 V, and corners with 9 V (V–C–V 96 to 176°). Through its 6 C, V2 shares edges with 12 V, and corners with 6 V (V–C–V 176 to 180°). That count leaves out In.", "The formation energy is relative to bcc V, tetragonal In and graphite.", "The relaxed crystal is itself among the listed phases, one built by analogy.", "No lower state came from starting with parallel or opposed spins."]}, "run_times": {"relaxation_and_ground_state": ["The learned potential PET-OMat, first guess at the structure, which DFT may not use (16 atoms): 9 s on 4 vCPUs (AMD EPYC).", "r²SCAN single point, 8 runs (16 atoms): from 12 s (64 k-points, spin-polarised) to 33 s (288 k-points, spin-polarised, light settings) on 4 vCPUs (AMD EPYC), summing to 2.9 min.", "r²SCAN single point, 3 runs: from 8 s (16 atoms, 288 k-points, spin-polarised, light settings) to 24 s (32 atoms, 144 k-points, spin-polarised, light settings) on 16 vCPUs (AMD EPYC), summing to 40 s.", "r²SCAN relaxation (16 atoms, 294 k-points, 6 steps): 12 s on 16 vCPUs (AMD EPYC).", "r²SCAN single point with band energies (16 atoms, 338 k-points, bands at 122 k-points): 8 s on 16 vCPUs (AMD EPYC).", "Together these used 28 vCPU-minutes."]}}